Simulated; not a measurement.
{"formula": "Y2O2(CN2)", "space_group": "P-3m1", "property": "vacancy", "of": {"defect": "C vacancy", "charge": 0}, "method": {"name": "r²SCAN supercell, relaxed in a fixed cell", "program": "our DFT code", "known_error": "In 25 pure metals the vacancy's energy was 0.3 eV from the measured one on average and up to 1.1 eV off, and five vacancies other than O's in compounds with a gap were 0.2 to 1.1 eV too low; no alloy or metallic compound was checked, and of magnetic compounds only two oxides, whose O vacancies were 0.3 and 0.9 eV too high."}, "notes": ["It is in a supercell of 63 atoms that repeats every 10.4 Å.", "In the compound the chemical potential of C is at most its element's, and wherever it is lower, the vacancy costs less by as much.", "Only the neutral defect was calculated, though in a crystal with a gap a charged one may cost less.", "The remaining notes are on the crystal's structure and ground state.", "The gap in r²SCAN is typically 20 to 30% too narrow, by our tests."], "caution": "Some of these results are doubtful; see the notes after them.", "structure": {"cell": {"a": 3.708, "c": 8.18}, "sites": [["Y", "2d", "1/3", "2/3", 0.3226], ["C", "1a", 0, 0, 0], ["O", "2d", "1/3", "2/3", 0.6033], ["N", "2c", 0, 0, 0.15]], "relaxed_in": "r²SCAN", "starting_structure": "a calculated one from the Materials Project"}, "values": {"formation_energy_with_its_atom_put_in_its_element_eV": 3.63, "the_same_with_no_atom_moved_eV": 9.04, "element_as": "graphite (space group P6_3/mmc)", "change_of_net_moment_muB": 2.0}, "ground_state": {"method": "r²SCAN", "program": "our DFT code", "energy_above_hull_meV_per_atom": 0, "magnetic_order": "none"}, "repeats": [{"of": "a vacancy", "report": ["Vacancy of C, by VASP in r²SCAN, with the atoms where our DFT code left them: 3.61 eV, against graphite (space group P6_3/mmc). It has a moment of 2.00 μB.", "It ran on the relaxation's k-points, where it gave 3.61 eV, and takes the first calculation's correction for finer ones. Its own bands weren't checked for crowding by electrons or holes.", "The repeat keeps the first calculation's atoms and supercell, so it doesn't show whether a lower form was missed, or test the supercell's size."]}], "notes_on_the_results": {"notes": ["Those differ slightly, which adds to the error of any difference between the runs, and can by itself fail a check.", "Relaxing moves the nearest atoms: 2 N by 0.59 Å inwards. The only distance that shortens by 0.4 Å or more, to under 3.6 Å, is N–N, from 2.45 to 1.28 Å.", "The crystal's gap in r²SCAN is 4.37 eV, and the vacancy leaves 2.0 electrons in it, about 2.8 eV above the valence band.", "A learned potential (PET-OMat) gave DFT its first guess, and found no other low minimum by pushing the atoms around this vacancy. From the undistorted crystal, DFT reached the same energy. A further starting structure for DFT had a new bond between two of the vacancy's anions. That gave no clearly lower form."]}, "run_times": {"this_property": ["The learned potential PET-OMat, relaxations of a supercell with a vacancy (62 atoms, 1 defect position): 86 s on 16 vCPUs (AMD EPYC).", "Our DFT code, r²SCAN relaxation in a fixed cell, 7 runs (9 k-points): from 11 s (63 atoms, 5 steps) to 23 s (62 atoms, spin-polarised, 5 steps) on 16 vCPUs, summing to 1.8 min.", "Our DFT code, r²SCAN single point, 8 runs (62 atoms, spin-polarised): from 9 s (9 k-points) to 16 s (3×3×3 k-mesh) on 16 vCPUs (AMD EPYC), summing to 99 s.", "Our DFT code, r²SCAN single point, 2 runs (7 atoms): 5 s (81 k-points) and 5 s (243 k-points) on 4 vCPUs (AMD EPYC).", "Our DFT code, r²SCAN single point, 6 runs (62 atoms, 9 k-points, spin-polarised): 46 to 62 s each on 16 vCPUs (AMD EPYC), summing to 5.4 min.", "Together these used 2.7 vCPU-hours.", "Its runs, timed or not, include those on the perfect crystal, but not any shared ones behind its element's energy."]}}